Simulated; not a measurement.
{"formula": "Ca3Zn2Sn4", "space_group": "C2/m", "property": "Bader charges", "method": {"name": "r²SCAN, with Bader's analysis of the density", "program": "our DFT code", "known_error": "In our tests on over 100 crystals, our DFT code's and VASP's mean charges of an element differed by 0.01 e in the median, and by about 0.3 e at most, in perchlorates, where our DFT code's match a calculation with all the electrons."}, "notes": ["A Bader charge is not an oxidation state: in a salt it's usually smaller, and in an alloy it also counts how the atoms share the space.", "Our own script averages the atoms' charges, and gives any maximum of the density on a bond between two like atoms of a non-metal or metalloid to those atoms.", "Electrons between the atoms, as in an electride, count as an atom's unless the density has a maximum there.", "The values leave out spin–orbit coupling."], "values": {"mean_charges_e": {"Ca": 1.37, "Zn": -0.15, "Sn": -0.95}, "mean_basin_volumes_Å3": {"Ca": 15.4, "Zn": 19.2, "Sn": 36.6}}, "structure": {"cell": {"a": 12.044, "b": 4.501, "c": 8.779, "beta": 103.82}, "sites": [["Ca", "2a", 0, 0, 0], ["Ca", "4i", 0.3809, 0, 0.3026], ["Zn", "4i", 0.2925, 0, 0.6142], ["Sn", "4i", 0.0789, 0, 0.3886], ["Sn", "4i", 0.2979, 0, 0.9261]], "relaxed_in": "r²SCAN", "starting_structure": "a calculated one from the Alexandria database"}, "ground_state": {"method": "r²SCAN", "program": "our DFT code", "energy_above_hull_meV_per_atom": 36, "magnetic_order": "none"}, "run_times": {"this_property": ["Our DFT code, r²SCAN single point with Bader charges (9 atoms, 400 k-points): 10 s on 16 vCPUs (AMD EPYC)."]}}